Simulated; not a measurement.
{"formula": "Ta2Zn3Ge", "space_group": "P6_3/mmc", "property": "relaxed structure and formation energy", "method": {"name": "r²SCAN", "program": "dft", "known_error": "On alloys and other crystals with few anions or none in our tests, it missed measured formation enthalpies by 0.05 eV per atom and volumes by 1.5% on average. Its competing phases and elements may have used any of our builds. Put on one zero, their energies agreed within 0.13 meV per atom in nine of ten, but about one magnetic run in fifty ended in another state."}, "notes": ["A learned potential took the relaxation's first steps, and DFT finished it. No distortion of lower symmetry was looked for, except any that an order of spins or orbitals brings, so the crystal may be unstable against one.", "The values with spin–orbit coupling rest on a further run, with no atom moved. All the others leave it out.", "The hull is built from a list of measured and predicted phases of these elements, in the same method. Most of those were relaxed by a learned potential and then loosely by DFT, which in a few left the potential's cell as it was.", "In our tests the cohesive energies of 22 transition metals missed by 0.4 eV per atom on average, and a compound carries its elements' errors in proportion.", "The states at the Fermi level are averaged over about 0.1 eV.", "The formation energy is relative to bcc Ta, hcp Zn and diamond Ge.", "Our list of phases has no other structure of this formula, so none was compared."], "structure": {"cell": {"a": 4.91, "c": 8.437}, "sites": [["Ta", "4f", "1/3", "2/3", 0.0624], ["Zn", "6h", 0.8276, 0.6552, 0.25], ["Ge", "2a", 0, 0, 0]], "relaxed_in": "r²SCAN", "before_relaxation": {"source": "a calculated one from the Alexandria database", "space_group": "P6_3/mmc", "cell": {"a": 4.955, "c": 8.534}, "sites": [["Ta", "4f", "1/3", "2/3", 0.0635], ["Zn", "6h", 0.8277, 0.6554, 0.25], ["Ge", "2a", 0, 0, 0]]}}, "values": {"formation_energy_eV_per_atom": -0.153, "energy_above_hull_meV_per_atom": 60, "cohesive_energy_eV_per_atom": 4.19, "band_gap_eV": 0.0, "states_at_fermi_level_per_eV_per_atom": 0.25, "unenhanced_sommerfeld_coefficient_mJ_per_K2_per_mol_of_atoms": 0.58, "density_g_per_cm3": 11.89, "volume_Å3_per_atom": 14.68, "magnetic_order": "none", "formation_energy_with_spin_orbit_eV_per_atom": -0.156, "band_gap_with_spin_orbit_eV": 0.0, "states_at_fermi_level_with_spin_orbit_per_eV_per_atom": 0.25, "dimensions_of_bonding": 3, "is_polar": false, "nearest_neighbours_Å": {"Zn–Zn": 2.37, "Zn–Ge": 2.57, "Ta–Ge": 2.88}, "neighbours": {"Ta": "3 Ge at 2.88 Å, 9 Zn (6 at 2.92 and 3 at 2.97 Å) and 4 Ta (3 at 3.02 and 1 at 3.17 Å)", "Zn": "4 Zn (2 at 2.37 and 2 at 2.54 Å), 2 Ge at 2.57 Å and 6 Ta (4 at 2.92 and 2 at 2.97 Å) [icosahedron]", "Ge": "6 Zn at 2.57 Å and 6 Ta at 2.88 Å [icosahedron]"}, "lowest_mixture_of_other_formulas": [{"formula": "TaZn16", "space_group": "Cmcm", "share_of_atoms": 0.472, "formation_energy_eV_per_atom": -0.029, "structure_is_by_analogy": true}, {"formula": "Ta5Ge3", "space_group": "I4/mcm", "share_of_atoms": 0.444, "formation_energy_eV_per_atom": -0.418, "structure_is_from": "our own calculations"}, {"formula": "TaZn2", "space_group": "P6_3/mmc", "share_of_atoms": 0.083, "formation_energy_eV_per_atom": -0.16, "structure_is_from": "the Materials Project"}], "energy_above_that_mixture_meV_per_atom": 60}, "notes_on_the_results": {"notes": ["No lower state came from starting with parallel spins.", "Its electrons could fill whole bands, but these overlap the next by at least 0.71 eV."]}, "run_times": {"relaxation_and_ground_state": ["The learned potential PET-MAD, first guess at the structure, which DFT may not use (12 atoms): 14 s on 4 vCPUs (AMD EPYC).", "r²SCAN single point, 5 runs (12 atoms): from 10 s (75 k-points, spin-polarised) to 23 s (600 k-points) on 4 vCPUs (Intel Xeon), summing to 78 s.", "r²SCAN relaxation, 2 runs (12 atoms): 9 s (320 k-points, 5 steps) and 9 s (600 k-points, 4 steps) on 16 vCPUs (Intel Xeon).", "r²SCAN single point with band energies, 2 runs (12 atoms, 320 k-points): 15 s (bands at 351 k-points) and 21 s (bands at 128 k-points) on 16 vCPUs (Intel Xeon).", "r²SCAN single point with band energies, 2 runs (12 atoms, 320 k-points): 16 s (bands at 14 k-points) and 17 s (bands at 22 k-points) on 4 vCPUs (Intel Xeon).", "r²SCAN single point with density of states (12 atoms, 144 k-points, 1,152-point k-mesh for the density of states): 24 s on 4 vCPUs (Intel Xeon).", "r²SCAN+SOC single point with density of states (12 atoms, 144 k-points, 1,152-point k-mesh for the density of states): 23 s on 16 vCPUs (Intel Xeon).", "Together these used 30 vCPU-minutes."]}}